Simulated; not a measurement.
{"material": "amorphous Zr₀.₈Sr₀.₂O₁.₈ on monolayer MoS₂", "family": "amorphous insulators on monolayer channels", "design": {"channel": "MoS2", "host": "Zr", "guest": "Sr", "share": 0.2, "nitrogen": 0}, "what": "one periodic stack of amorphous Zr₀.₈Sr₀.₂O₁.₈ and monolayer MoS₂, with two interfaces", "formula": "Mo12Sr8Zr32H8O76S24", "method": "A stack is periodic, with one perfect trigonal prismatic sheet of 12 formula units between the two faces of a film of the insulator. The film was melted and quenched alone by the learned potential PET-MAD, with every mass set to 25 u, and four hydrogens on each face, which extra anions balance (two H₂O in an oxide). Restraints kept it within 21 Å, the anions apart, and each hydrogen on an anion near its face. That potential, with D3's dispersion, laid the sheet on the film and set the stack's height. Then r²SCAN+rVV10 relaxed its atoms for up to about eight steps at Γ, and r²SCAN at one other k-point lined up the sheet and the film's middle by the potentials at their atoms. The insulator's edges are medians over 6 cells of the glass alone, which PET-MAD quenched and r²SCAN relaxed. They are from PBE0 with 1/ε∞ of exact exchange, in one snapshot of PET-MAD's zero-point and 300 K vibrations. The sheet is cut from the 2H crystal, as r²SCAN+rVV10 relaxes that. Its edges are the free sheet's in HSE06, each moved as spin–orbit coupling moves r²SCAN's. The code is our DFT code, but for the crystal, the spin–orbit shifts and the glass's ε∞, which are VASP's.", "check_against_measurements": {"summary": "This method failed its check, against 20 barriers for holes by photoemission on MoS₂ and WS₂ of one or more layers. A change of insulator was 1.31 eV off (root mean square), where 0.5 was allowed and predicting no change gives 1.28. The values were 1.0 eV off, and the worst, one each of TiO₂ and ZnO, 2.5 eV. Three changes of channel on silica were 0.95 eV off, against 0.57. Six conduction edges by internal photoemission were from 0.4 eV too low to 1.4 eV too high. These figures are from before hydrogen was tethered to the anions in the melt. The channel's gap, which the barrier for electrons subtracts, is unchecked, as are the density, the permittivity and the bonds.", "properties": {}}, "caveats": ["The barriers rest on the dipoles of the film's faces, which the potential and the assumed amount of hydrogen set, and the standard errors leave that out. The potential feels no long-range field, and nothing keeps a film unpolarised. So a stack's barriers are for the film's middle, between faces whose own can differ by 2 eV. An insulator that is grown on a sheet may meet it quite differently, and its screening of the sheet's gap isn't included.", "A stack has a gap if r²SCAN gives it over 0.3 eV at its one k-point. The others are averaged in, and the mean is unsound if they are the majority.", "By our own rule, a cell is partly crystallised if its cations' strongest Bragg peak is over half a perfect crystal's. Glassy ones have 0.15 to 0.4 of it, and some lie between.", "The hybrid's gaps of these glasses can miss those of real films by about 2 eV either way. Silica's is 9.9 eV against a measured 8.9 (Afanas'ev and Stesmans, 2000).", "The quick quench leaves defects in some films, such as molecules of water, or silicon with under four anions."], "against_photoemission": "This very pair wasn't compared. In the check's ZrO₂ on monolayer MoS₂, the barrier for holes is 1.51 eV below one group's measured value. In the check's ZrO₂ on multilayer MoS₂, the barrier for holes is 0.23 eV above one group's measured value. Those two groups' measurements conflict by about 1.7 eV, once the calculated change with thickness is allowed for. This design may miss by another amount.", "this_stack": {"electron_barrier_ev": 2.386, "hole_barrier_ev": 1.351, "r2scan_gap_at_one_k_point_ev": 1.898}, "mean_of_all_stacks": {"electron_barrier_ev": 2.738, "hole_barrier_ev": 1.001, "percent_with_a_gap": 100.0}, "partly_crystallised": false, "strongest_bragg_peak_of_the_cations": 0.302, "closest_pair_across_without_hydrogen": {"atoms": "S–O", "angstrom": 3.0}, "hydrogens_on_no_anion": 0, "oxygens_with_two_or_more_hydrogens": 0, "quench_ps": 14.1, "structure_from_learned_potential": {"lattice_angstrom": [[11.0, 0.0, 0.0], [-5.5, 9.526, 0.0], [0.0, 0.0, 26.711]], "sites_fractional": [["Mo", 0.1687, 0.6537, 0.0561], ["S", 0.8352, 0.3194, 0.9979], ["S", 0.835, 0.3204, 0.1144], ["Mo", 0.3355, 0.9872, 0.0557], ["S", 0.0017, 0.654, 0.998], ["S", 0.0012, 0.6543, 0.114], ["Mo", 0.169, 0.1528, 0.055], ["S", 0.8366, 0.8217, 0.997], ["S", 0.8357, 0.8211, 0.1134], ["Mo", 0.336, 0.4863, 0.0556], ["S", 0.002, 0.1542, 0.9974], ["S", 0.0028, 0.1531, 0.1138], ["Mo", 0.5026, 0.8209, 0.0555], ["S", 0.1684, 0.4855, 0.9983], ["S", 0.1694, 0.4868, 0.1142], ["Mo", 0.5018, 0.3187, 0.0549], ["S", 0.1695, 0.9866, 0.9971], ["S", 0.169, 0.9875, 0.1137], ["Mo", 0.6694, 0.6538, 0.055], ["S", 0.3356, 0.3201, 0.9969], ["S", 0.3359, 0.3189, 0.1128], ["Mo", 0.8358, 0.9873, 0.0554], ["S", 0.5018, 0.6539, 0.9971], ["S", 0.5029, 0.6547, 0.113], ["Mo", 0.6682, 0.1529, 0.0562], ["S", 0.336, 0.8206, 0.9979], ["S", 0.336, 0.8209, 0.1139], ["Mo", 0.835, 0.4864, 0.0556], ["S", 0.5024, 0.1522, 0.9974], ["S", 0.5013, 0.1535, 0.1141], ["Mo", 0.0024, 0.8214, 0.0556], ["S", 0.6693, 0.4866, 0.9968], ["S", 0.6674, 0.4854, 0.1127], ["Mo", 0.0015, 0.3193, 0.0562], ["S", 0.6689, 0.9876, 0.9976], ["S", 0.6692, 0.9866, 0.114], ["O", 0.7595, 0.8826, 0.6884], ["Sr", 0.1565, 0.3897, 0.6359], ["O", 0.9177, 0.5037, 0.5147], ["O", 0.932, 0.0608, 0.493], ["O", 0.4276, 0.5535, 0.4874], ["Zr", 0.3278, 0.623, 0.7567], ["O", 0.1649, 0.5007, 0.7151], ["Zr", 0.3305, 0.2872, 0.7535], ["O", 0.6471, 0.2153, 0.3424], ["O", 0.5524, 0.5345, 0.3078], ["Zr", 0.0015, 0.6697, 0.3204], ["O", 0.3745, 0.2438, 0.3314], ["O", 0.0789, 0.6403, 0.6118], ["Zr", 0.4644, 0.6461, 0.5627], ["Zr", 0.7833, 0.3196, 0.2863], ["Sr", 0.4336, 0.1035, 0.2772], ["O", 0.621, 0.6619, 0.4025], ["Sr", 0.7147, 0.0207, 0.5333], ["O", 0.0211, 0.5397, 0.7995], ["Zr", 0.6422, 0.0921, 0.4012], ["Zr", 0.6603, 0.4393, 0.6862], ["O", 0.7047, 0.2828, 0.5612], ["Zr", 0.7414, 0.6666, 0.2722], ["Zr", 0.972, 0.2057, 0.4375], ["O", 0.3863, 0.4721, 0.2103], ["Sr", 0.6031, 0.4163, 0.3742], ["O", 0.7098, 0.8159, 0.303], ["O", 0.6435, 0.2661, 0.2383], ["O", 0.3434, 0.6279, 0.3942], ["O", 0.0315, 0.1434, 0.649], ["O", 0.8225, 0.1025, 0.3817], ["Zr", 0.5462, 0.8492, 0.6726], ["O", 0.6177, 0.7135, 0.6213], ["O", 0.6036, 0.0244, 0.7155], ["O", 0.0172, 0.908, 0.6793], ["O", 0.2717, 0.6387, 0.5324], ["O", 0.3026, 0.4367, 0.7864], ["O", 0.5386, 0.4296, 0.7408], ["O", 0.8002, 0.3982, 0.7115], ["Zr", 0.3443, 0.3245, 0.5124], ["O", 0.3571, 0.5841, 0.3], ["Zr", 0.3716, 0.024, 0.4817], ["O", 0.8914, 0.9047, 0.7782], ["O", 0.0821, 0.4096, 0.407], ["O", 0.7908, 0.5198, 0.3045], ["O", 0.4094, 0.7618, 0.6102], ["Zr", 0.7163, 0.7253, 0.7602], ["O", 0.357, 0.7814, 0.7054], ["O", 0.1467, 0.6316, 0.9022], ["O", 0.847, 0.1786, 0.2619], ["O", 0.7948, 0.6543, 0.7077], ["O", 0.981, 0.71, 0.3886], ["O", 0.587, 0.4608, 0.5136], ["O", 0.5177, 0.8935, 0.3539], ["Sr", 0.934, 0.0507, 0.3134], ["Zr", 0.8206, 0.7695, 0.6384], ["Zr", 0.1633, 0.0645, 0.6338], ["O", 0.1878, 0.1457, 0.5632], ["O", 0.3014, 0.9793, 0.6175], ["Zr", 0.5317, 0.7075, 0.3444], ["O", 0.0729, 0.1274, 0.3929], ["O", 0.1615, 0.3343, 0.4874], ["O", 0.0597, 0.8494, 0.8696], ["O", 0.161, 0.3219, 0.3096], ["O", 0.6398, 0.0452, 0.6207], ["Zr", 0.2532, 0.7873, 0.5754], ["O", 0.643, 0.7739, 0.5209], ["Zr", 0.5088, 0.1214, 0.5942], ["Zr", 0.9448, 0.0476, 0.7131], ["O", 0.2092, 0.7261, 0.3281], ["Zr", 0.3524, 0.3851, 0.28], ["O", 0.5349, 0.7079, 0.7351], ["Zr", 0.1284, 0.7063, 0.8371], ["Zr", 0.3235, 0.815, 0.3907], ["O", 0.7683, 0.5166, 0.4443], ["O", 0.5791, 0.2413, 0.6576], ["Zr", 0.2662, 0.1638, 0.3972], ["Zr", 0.8894, 0.4743, 0.589], ["O", 0.9094, 0.3314, 0.6271], ["Zr", 0.044, 0.9762, 0.5176], ["O", 0.298, 0.2196, 0.6809], ["Zr", 0.6787, 0.3431, 0.4923], ["O", 0.5486, 0.202, 0.44], ["O", 0.8921, 0.7776, 0.4843], ["O", 0.7813, 0.2035, 0.4627], ["O", 0.3119, 0.2086, 0.2358], ["O", 0.1677, 0.8539, 0.5151], ["Zr", 0.7534, 0.2041, 0.6809], ["Sr", 0.3893, 0.9706, 0.7595], ["O", 0.2964, 0.9865, 0.3993], ["O", 0.3148, 0.1314, 0.7965], ["Sr", 0.0354, 0.6386, 0.7134], ["O", 0.7764, 0.5572, 0.62], ["Zr", 0.6646, 0.6444, 0.4732], ["Zr", 0.1711, 0.4953, 0.3376], ["O", 0.962, 0.8896, 0.5852], ["O", 0.3885, 0.3381, 0.4329], ["O", 0.0631, 0.1244, 0.8594], ["O", 0.3614, 0.4412, 0.5778], ["O", 0.1328, 0.8445, 0.7798], ["O", 0.2255, 0.0974, 0.4735], ["O", 0.6774, 0.6331, 0.2035], ["Zr", 0.0967, 0.9968, 0.8101], ["Zr", 0.2438, 0.537, 0.4634], ["O", 0.8844, 0.1884, 0.729], ["Zr", 0.9814, 0.665, 0.4614], ["O", 0.4815, 0.9368, 0.4459], ["O", 0.3187, 0.7518, 0.8094], ["O", 0.6887, 0.6332, 0.8249], ["O", 0.9564, 0.7937, 0.2803], ["O", 0.4517, 0.1977, 0.5302], ["O", 0.4485, 0.9609, 0.5413], ["O", 0.1767, 0.6844, 0.444], ["O", 0.9995, 0.4779, 0.3031], ["Sr", 0.041, 0.3247, 0.7983], ["O", 0.1088, 0.1545, 0.7609], ["H", 0.8089, 0.142, 0.2293], ["H", 0.5763, 0.5719, 0.1979], ["H", 0.3782, 0.5552, 0.2099], ["H", 0.3091, 0.2229, 0.2003], ["H", 0.2111, 0.6524, 0.9292], ["H", 0.0253, 0.8455, 0.903], ["H", 0.054, 0.1155, 0.8952], ["H", 0.632, 0.5402, 0.8377]]}, "structure_after_r2scan": {"lattice_angstrom": [[11.0, 0.0, 0.0], [-5.5, 9.526, 0.0], [0.0, 0.0, 26.711]], "sites_fractional": [["Mo", 0.18, 0.6311, 0.0517], ["S", 0.8475, 0.2984, 0.9934], ["S", 0.8472, 0.2974, 0.1104], ["Mo", 0.3475, 0.9642, 0.0514], ["S", 0.0126, 0.6318, 0.9939], ["S", 0.0138, 0.6308, 0.1108], ["Mo", 0.1809, 0.1314, 0.0517], ["S", 0.8478, 0.7979, 0.9934], ["S", 0.8465, 0.7976, 0.1103], ["Mo", 0.3477, 0.4647, 0.0517], ["S", 0.0139, 0.1312, 0.9935], ["S", 0.0139, 0.1311, 0.1103], ["Mo", 0.5139, 0.7979, 0.0512], ["S", 0.1812, 0.4648, 0.9936], ["S", 0.1811, 0.4648, 0.1103], ["Mo", 0.514, 0.2974, 0.0515], ["S", 0.18, 0.9642, 0.9936], ["S", 0.1817, 0.9651, 0.1104], ["Mo", 0.6807, 0.6309, 0.0517], ["S", 0.3473, 0.2977, 0.9931], ["S", 0.3477, 0.298, 0.1099], ["Mo", 0.8472, 0.9642, 0.0518], ["S", 0.5142, 0.6309, 0.9929], ["S", 0.514, 0.6321, 0.1094], ["Mo", 0.6807, 0.131, 0.0517], ["S", 0.3464, 0.7973, 0.9928], ["S", 0.3476, 0.7978, 0.11], ["Mo", 0.8469, 0.4645, 0.0521], ["S", 0.5143, 0.1309, 0.9931], ["S", 0.5136, 0.1307, 0.1101], ["Mo", 0.0135, 0.7977, 0.0524], ["S", 0.681, 0.4643, 0.9932], ["S", 0.6797, 0.4638, 0.1102], ["Mo", 0.0141, 0.2981, 0.0518], ["S", 0.6812, 0.9648, 0.9931], ["S", 0.6802, 0.9639, 0.1101], ["O", 0.7505, 0.8865, 0.6928], ["Sr", 0.15, 0.3748, 0.6288], ["O", 0.9148, 0.5108, 0.5166], ["O", 0.9276, 0.0666, 0.4951], ["O", 0.4275, 0.5605, 0.4884], ["Zr", 0.3061, 0.6251, 0.7573], ["O", 0.2061, 0.4915, 0.705], ["Zr", 0.3136, 0.3107, 0.75], ["O", 0.6424, 0.2188, 0.3446], ["O", 0.5476, 0.5354, 0.3085], ["Zr", 0.9986, 0.6751, 0.3215], ["O", 0.3692, 0.247, 0.3327], ["O", 0.0747, 0.6541, 0.6118], ["Zr", 0.4629, 0.6552, 0.5645], ["Zr", 0.7806, 0.3239, 0.2893], ["Sr", 0.4306, 0.1057, 0.2803], ["O", 0.6188, 0.6684, 0.4028], ["Sr", 0.7152, 0.0299, 0.5383], ["O", 0.0995, 0.5802, 0.7833], ["Zr", 0.6365, 0.095, 0.4033], ["Zr", 0.6582, 0.4487, 0.6913], ["O", 0.7024, 0.2903, 0.5627], ["Zr", 0.7352, 0.6664, 0.2726], ["Zr", 0.9677, 0.2107, 0.4395], ["O", 0.3838, 0.4688, 0.2096], ["Sr", 0.5961, 0.4189, 0.3762], ["O", 0.7017, 0.8163, 0.3018], ["O", 0.641, 0.2718, 0.2413], ["O", 0.3398, 0.6315, 0.3943], ["O", 0.0032, 0.1293, 0.6473], ["O", 0.816, 0.1036, 0.3845], ["Zr", 0.533, 0.8555, 0.6767], ["O", 0.615, 0.724, 0.6226], ["O", 0.5975, 0.0322, 0.7182], ["O", 0.0134, 0.9077, 0.6817], ["O", 0.2702, 0.6436, 0.5339], ["O", 0.2913, 0.4497, 0.7944], ["O", 0.521, 0.4465, 0.7382], ["O", 0.7807, 0.3923, 0.7221], ["Zr", 0.3439, 0.331, 0.5132], ["O", 0.3531, 0.5856, 0.2997], ["Zr", 0.3699, 0.0329, 0.4834], ["O", 0.8914, 0.9107, 0.78], ["O", 0.0806, 0.4125, 0.4078], ["O", 0.7873, 0.5244, 0.3074], ["O", 0.4048, 0.7706, 0.6125], ["Zr", 0.7051, 0.7388, 0.7616], ["O", 0.3391, 0.7943, 0.7092], ["O", 0.1154, 0.5968, 0.8938], ["O", 0.842, 0.1804, 0.2658], ["O", 0.7864, 0.6631, 0.7114], ["O", 0.9869, 0.7232, 0.3895], ["O", 0.5892, 0.4676, 0.5122], ["O", 0.5121, 0.8967, 0.3553], ["Sr", 0.9262, 0.0488, 0.316], ["Zr", 0.8137, 0.7753, 0.6407], ["Zr", 0.1514, 0.0631, 0.6335], ["O", 0.1792, 0.153, 0.5645], ["O", 0.2949, 0.9864, 0.6186], ["Zr", 0.5261, 0.7111, 0.3448], ["O", 0.066, 0.13, 0.3947], ["O", 0.1572, 0.3416, 0.4907], ["O", 0.1092, 0.8864, 0.8723], ["O", 0.1571, 0.3246, 0.3108], ["O", 0.6333, 0.055, 0.6242], ["Zr", 0.2511, 0.7935, 0.5754], ["O", 0.64, 0.7822, 0.522], ["Zr", 0.5051, 0.131, 0.5962], ["Zr", 0.9373, 0.0548, 0.7151], ["O", 0.206, 0.7286, 0.329], ["Zr", 0.3466, 0.3852, 0.281], ["O", 0.5215, 0.7214, 0.7382], ["Zr", 0.1567, 0.7312, 0.8361], ["Zr", 0.3174, 0.8191, 0.3925], ["O", 0.7717, 0.5213, 0.4433], ["O", 0.5753, 0.256, 0.6582], ["Zr", 0.2594, 0.167, 0.3983], ["Zr", 0.8844, 0.4825, 0.5912], ["O", 0.9044, 0.3452, 0.6322], ["Zr", 0.0392, 0.9806, 0.5185], ["O", 0.2725, 0.228, 0.6784], ["Zr", 0.6842, 0.3511, 0.4927], ["O", 0.5458, 0.2079, 0.4418], ["O", 0.8887, 0.7831, 0.4848], ["O", 0.7785, 0.2107, 0.4648], ["O", 0.3063, 0.2069, 0.2375], ["O", 0.1657, 0.8609, 0.5151], ["Zr", 0.7487, 0.2139, 0.6847], ["Sr", 0.3999, 0.9968, 0.7645], ["O", 0.2939, 0.9927, 0.3997], ["O", 0.3099, 0.1543, 0.791], ["Sr", 0.0617, 0.6981, 0.707], ["O", 0.7754, 0.5655, 0.625], ["Zr", 0.6616, 0.6525, 0.4741], ["Zr", 0.1682, 0.5, 0.3385], ["O", 0.9564, 0.892, 0.5863], ["O", 0.3809, 0.3436, 0.4332], ["O", 0.0575, 0.1317, 0.8614], ["O", 0.3668, 0.4492, 0.5775], ["O", 0.1364, 0.8601, 0.7809], ["O", 0.2219, 0.1034, 0.4746], ["O", 0.6761, 0.6277, 0.2028], ["Zr", 0.1001, 0.0134, 0.8105], ["Zr", 0.243, 0.5415, 0.4645], ["O", 0.8776, 0.1945, 0.7328], ["Zr", 0.9799, 0.6714, 0.4624], ["O", 0.4747, 0.9403, 0.4473], ["O", 0.3454, 0.7943, 0.8177], ["O", 0.6603, 0.644, 0.827], ["O", 0.9496, 0.7969, 0.2813], ["O", 0.4456, 0.2049, 0.5323], ["O", 0.4468, 0.9701, 0.5428], ["O", 0.1733, 0.686, 0.4453], ["O", 0.996, 0.4821, 0.3044], ["Sr", 0.033, 0.3294, 0.8049], ["O", 0.0969, 0.1686, 0.7638], ["H", 0.7929, 0.1337, 0.2357], ["H", 0.5745, 0.5635, 0.1984], ["H", 0.3796, 0.5543, 0.2095], ["H", 0.3041, 0.224, 0.2021], ["H", 0.1684, 0.5719, 0.916], ["H", 0.0959, 0.8947, 0.9074], ["H", 0.0457, 0.1202, 0.897], ["H", 0.5731, 0.5618, 0.8361]]}, "definitions": "The barrier for holes is the channel's valence edge less the insulator's, and that for electrons is the insulator's conduction edge less the channel's. By our own rule, the glass's valence edge passes over one filled level for every 20 anions, which in oxides usually puts it 0.2 to 0.7 eV under the highest, and with nitrogen can put it further. Its conduction edge passes over up to as many empty levels that are spread over fewer than ten atoms.", "run_times": ["r²SCAN and HSE06 on the channel in our DFT code, 2 runs (3 to 12 atoms): 8 to 30 s each on 16 vCPUs (AMD EPYC, Intel Xeon).", "melt, quench and vibrations of the glass with PET-MAD, 6 runs (98 atoms): 1,783 to 4,442 s each on 4 vCPUs (AMD EPYC).", "r²SCAN relaxation of the glass in our DFT code, 6 runs (98 atoms): 86 to 854 s each on 16 vCPUs (AMD EPYC).", "levels of the glass in our DFT code, once with HSE06 and twice with dielectric-dependent PBE0, 6 runs (98 atoms): 192 to 297 s each on 16 vCPUs (AMD EPYC, Intel Xeon).", "melt and quench of the film with PET-MAD, 16 runs (124 atoms): 1,060 to 4,736 s each on 4 vCPUs (AMD EPYC, Intel Xeon).", "relaxation of the sheet on the film with PET-MAD and D3, 16 runs (160 atoms): 455 to 1,430 s each on 4 vCPUs (AMD EPYC, Intel Xeon).", "r²SCAN+rVV10 relaxation of the stack in our DFT code, 16 runs (160 atoms): 55 to 274 s each on 16 vCPUs (AMD EPYC, Intel Xeon)."]}